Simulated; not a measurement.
{"formula": "CdPaBr6", "space_group": "C2/m", "property": "relaxed structure and formation energy", "method": {"name": "r²SCAN+rVV10", "program": "dft", "known_error": "On compounds of Pa to Cm in our tests, with or without rVV10, it missed over 50 measured formation enthalpies by 0.07 to 0.08 eV per atom and 147 volumes by 2.2% on average. Its competing phases and elements may have used any of our builds. Put on one zero, their energies agreed within 0.13 meV per atom in nine of ten, but about one magnetic run in fifty ended in another state."}, "notes": ["A learned potential took the relaxation's first steps, and DFT finished it. No distortion of lower symmetry was looked for, except any that an order of spins or orbitals brings, so the crystal may be unstable against one.", "The values with spin–orbit coupling rest on a further run, with no atom moved and the spins started along c. All the others leave it out. With Pa to Cm we haven't tested the coupling's effect on the formation energy against measurement, and it can differ much between functionals and between programs.", "The hull is built from a list of measured and predicted phases of these elements, in the same method. Most of those were relaxed by a learned potential and then loosely by DFT, which in a few left the potential's cell as it was.", "In our tests the cohesive energies of Th to Cm missed by up to 1 eV per atom.", "A label such as Br1 counts that element's sites, in the structure's order.", "Our list of phases has no other structure of this formula, so none was compared.", "Few compounds of Pa have been made, so a missing competing phase is likelier than usual.", "A partly filled 5f shell has several states in r²SCAN, and a calculation can end in one that is up to 0.1 eV per atom above the lowest, with another gap and another ranking of the magnetic orders.", "The moments on protactinium are the spins alone, without the orbital moment, which opposes the spin and is usually as large or larger. The real moments on protactinium, and their order, may be quite different, or they may vanish.", "Protactinium has no stable isotope, so this crystal is radioactive.", "With spin–orbit coupling a gap in r²SCAN+rVV10 is usually too narrow, so it needn't be nearer the real one than the gap without.", "r²SCAN+rVV10 can choose the wrong magnetic order, or give one to a crystal that really has none."], "caution": "Some of these results are doubtful; see the notes after them.", "structure": {"cell": {"a": 6.867, "b": 11.775, "c": 6.87, "beta": 109.32}, "sites": [["Cd", "2a", 0, 0, 0], ["Pa", "2d", 0, 0.5, 0.5], ["Br", "4i", 0.2532, 0, 0.7474], ["Br", "8j", 0.2435, 0.1662, 0.2442]], "relaxed_in": "r²SCAN+rVV10", "before_relaxation": {"source": "a calculated one from the Alexandria database", "space_group": "C2/m", "cell": {"a": 6.988, "b": 13.306, "c": 6.978, "beta": 109.43}, "sites": [["Cd", "2a", 0, 0, 0], ["Pa", "2d", 0, 0.5, 0.5], ["Br", "4i", 0.2558, 0, 0.7419], ["Br", "8j", 0.2459, 0.1477, 0.2443]]}}, "values": {"formation_energy_eV_per_atom": -1.406, "energy_above_hull_meV_per_atom": 42, "cohesive_energy_eV_per_atom": 3.54, "band_gap_eV": 1.01, "gap_is_direct": true, "least_direct_gap_eV": 1.01, "density_g_per_cm3": 5.21, "volume_Å3_per_atom": 32.77, "magnetic_order": "ferromagnetic", "kind_of_order_is_decided_in_this_method": false, "net_moment_μB_per_formula_unit": 1.0, "formation_energy_with_spin_orbit_eV_per_atom": -1.401, "band_gap_with_spin_orbit_eV": 0.86, "dimensions_of_bonding": 2, "is_polar": false, "nearest_neighbours_Å": {"Cd–Br": 2.75, "Pa–Br": 2.77}, "neighbours": {"Cd": "6 Br (4 at 2.75 and 2 at 2.83 Å) [CdBr₆ octahedron]", "Pa": "6 Br (2 at 2.77 and 4 at 2.82 Å) [PaBr₆ octahedron]", "Br1": "1 Pa at 2.77 Å and 1 Cd at 2.83 Å", "Br2": "1 Cd at 2.75 Å and 1 Pa at 2.82 Å"}, "shortest_distances_of_other_pairs_Å": {"Cd–Pa": 3.97}, "lowest_mixture_of_other_formulas": [{"formula": "PaBr4", "space_group": "I4_1/a", "share_of_atoms": 0.625, "formation_energy_eV_per_atom": -1.688, "structure_is_by_analogy": true}, {"formula": "CdBr2", "space_group": "P6_3mc", "share_of_atoms": 0.375, "formation_energy_eV_per_atom": -1.048, "structure_is_from": "the Materials Project"}], "energy_above_that_mixture_meV_per_atom": 42}, "notes_on_the_results": {"notes": ["The lowest orders that were compared lie within 1 meV per magnetic atom of each other, so in this method the crystal would order only below about 10 K, if at all, unless other pairs of spins couple more strongly.", "Through its 6 Br, Cd shares edges with 2 Pa, and corners with 2 Pa. Through its 6 Br, Pa shares edges with 2 Cd, and corners with 2 Cd.", "The strongest bonds, judged by their lengths, form layers, and the shortest contact between those is Br–Br at 3.92 Å.", "The formation energy is relative to hcp Cd, tetragonal Pa and solid Br₂.", "The PaBr₄ in the mixture lies 4 meV per atom below a measured form, which is in space group I4_1/amd (COD 1527192).", "The magnetic order is undecided, since the lowest states are too close to rank with confidence.", "The gap depends on the order: in r²SCAN+rVV10 and on the same k-points, another state, with opposed spins and no net moment, has a gap that is 0.09 eV wider.", "The band gap is direct, at a point near k = (0.25, 0, −0.21). Both edges of the gap belong to the majority spin. The valence bands are as high at Γ, to within 0.01 eV. r²SCAN puts the filled 5f levels of protactinium too high and the empty ones too low, so the real gap may be much wider than r²SCAN's, as it was by 1.5 to 2 eV in our tests of three dioxides. Here k is in the reciprocal axes of the conventional cell."]}, "run_times": {"relaxation_and_ground_state": ["The learned potential PET-MAD, first guess at the structure, which DFT may not use (8 atoms): 14 s on 4 vCPUs (AMD EPYC).", "r²SCAN+rVV10 single point, 10 runs: from 6 s (8 atoms, 3×3×3 k-mesh, light settings) to 17 s (16 atoms, 12 k-points, spin-polarised, light settings) on 4 vCPUs (Intel Xeon), summing to 1.9 min.", "r²SCAN+rVV10 single point, 8 runs (spin-polarised, light settings): from 4 s (8 atoms, 80 k-points) to 13 s (16 atoms, 40 k-points) on 16 vCPUs, summing to 65 s.", "r²SCAN+rVV10 relaxation, 5 runs (spin-polarised): from 5 s (8 atoms, 32 k-points, 3 steps) to 29 s (16 atoms, 96 k-points, 2 steps) on 16 vCPUs, summing to 87 s.", "r²SCAN+rVV10 single point with band energies, 3 runs (8 atoms, 192 k-points, spin-polarised): from 9 s (bands at 70 k-points) to 16 s (bands at 33 k-points) on 16 vCPUs, summing to 35 s.", "r²SCAN+rVV10 single point with band energies (8 atoms, 3×3×3 k-mesh, bands at 16 k-points, spin-polarised): 14 s on 4 vCPUs (Intel Xeon).", "r²SCAN+rVV10+SOC single point with band energies, 2 runs (8 atoms, 3×3×3 k-mesh): 9 s (with a search for the band edges over many further k-points) and 15 s (bands at 16 k-points) on 16 vCPUs.", "Together these used 66 vCPU-minutes."]}}